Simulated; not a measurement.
{"formula": "Zr4AgIn", "space_group": "Cmmm", "property": "electric field gradients and quadrupole couplings", "method": {"name": "r²SCAN", "program": "dft", "known_error": "In our tests on 74 crystals, 83 quadrupole couplings of various elements lay typically 10% from the measured ones, and within 25% four times in five, though small ones can be far off."}, "notes": ["The gradients are for atoms at rest. Vzz is the tensor's principal value of largest size. A coupling is the size of eQVzz/h, for the isotope's tabulated quadrupole moment Q (Stone, IAEA, INDC(NDS)-0833, 2021). A site's number counts its element's sites in the structure's order.", "Spin–orbit coupling is left out, which can move the gradients at and beside In. In our tests it moved some heavy elements' by next to nothing, and Bi's in Bi₂Se₃ by over half."], "caution": "Some of these results are doubtful; see the notes after them.", "structure": {"cell": {"a": 4.375, "b": 13.695, "c": 4.367}, "sites": [["Zr", "4i", 0, 0.3335, 0], ["Zr", "4j", 0, 0.1651, 0.5], ["Ag", "2a", 0, 0, 0], ["In", "2c", 0.5, 0, 0.5]], "relaxed_in": "r²SCAN", "starting_structure": "a calculated one from the Alexandria database"}, "values": {"sites": {"Zr1": {"Vzz_1e21_V_per_m2": -1.4, "asymmetry": 0.04, "isotope": "91Zr", "quadrupole_coupling_size_MHz": 5.96, "highest_NQR_line_MHz": 1.79}, "Zr2": {"Vzz_1e21_V_per_m2": -1.62, "asymmetry": 0.1, "isotope": "91Zr", "quadrupole_coupling_size_MHz": 6.88, "highest_NQR_line_MHz": 2.06}, "Ag": {"Vzz_1e21_V_per_m2": -7.07, "asymmetry": 0.07}, "In": {"Vzz_1e21_V_per_m2": -13.1, "asymmetry": 0.07, "Vzz_axis": "along b", "isotope": "115In", "quadrupole_coupling_size_MHz": 244, "highest_NQR_line_MHz": 40.6}}}, "ground_state": {"method": "r²SCAN", "program": "dft", "energy_above_hull_meV_per_atom": 68, "magnetic_order": "none"}, "notes_on_the_results": {"notes": ["By Löwdin's projections, In's p orbital along the axis of Vzz holds 0.96 electrons, and the two across it 0.86 each on average. These counts move charge from anions to cations, so they compare only between sites with like neighbours, and to about 0.03 electron. In our tests an imbalance of under 0.2 electron followed the gradient poorly.", "At Zr1, Zr2 and Ag, a coarser mesh of k-points may change the gradient by up to a quarter, or by 0.04 × 10²¹ V/m² where it is small."]}, "run_times": {"this_property": ["r²SCAN single point with electric field gradients, 2 runs (6 atoms): 11 s (1,536 k-points) and 20 s (3,200 k-points) on 16 vCPUs (AMD EPYC).", "r²SCAN single point (6 atoms, 672 k-points): 23 s on 4 vCPUs (AMD EPYC).", "Together these used 9.8 vCPU-minutes."]}}